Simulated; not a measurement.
{"formula": "Ca4BiSbO", "space_group": "I4mm", "property": "surface energy and band edges", "of": {"face": "(0 0 1)", "terminations": ["Ca, with Sb at 0.37 Å beneath it as cut", "Ca, with Bi at 0.48 Å beneath it as cut"]}, "method": {"name": "r²SCAN+rVV10 on a slab", "program": "dft"}, "notes": ["The cut breaks 4.6 Ca–Bi (3.25 Å) and 4.6 Ca–Sb (3.14 Å) bonds per nm², for the two new faces together.", "The slab's two sides differ, so its energy and stress are their means, and any pair of numbers is in the order of the terminations.", "The slab is bare and stoichiometric. A learned potential (PET-OMat) chose its cut.", "The values leave out spin–orbit coupling.", "The remaining notes are on the crystal's structure and ground state.", "Without spin–orbit coupling, the gap in r²SCAN+rVV10 of a compound of Pb, Bi or Po can be far wider than the real one, as it is in PbTe and Bi₂Te₃.", "With spin–orbit coupling a gap in r²SCAN+rVV10 is usually too narrow, so it needn't be nearer the real one than the gap without."], "caution": "Some of these results are doubtful; see the notes after them.", "values": {"mean_surface_energy_J_per_m2": null, "ionisation_energy_eV": null, "electron_affinity_eV": null}, "structure": {"cell": {"a": 4.687, "c": 16.396}, "sites": [["Ca", "2a", 0, 0, 0], ["Ca", "2a", 0, 0, 0.3306], ["Ca", "4b", 0, 0.5, 0.1594], ["Bi", "2a", 0, 0, 0.8015], ["Sb", "2a", 0, 0, 0.5223], ["O", "2a", 0, 0, 0.1531]], "relaxed_in": "r²SCAN+rVV10", "starting_structure": "a calculated one from the Alexandria database", "slab": {"atoms": 21, "thickness_A": 24.6, "surface_cell": {"a": 4.69, "b": 4.69, "gamma": 90.0}}}, "ground_state": {"method": "r²SCAN+rVV10", "program": "dft", "energy_above_hull_meV_per_atom": 0, "magnetic_order": "none"}, "notes_on_the_results": {"notes": ["As cut, the slab has an electric field inside, from a polar cut or from charge that passes between its sides, and it wasn't relaxed. Another termination of this face needn't have one. Such a field tilts a slab's levels, and makes its energy depend on its thickness. So its figures are unreliable, and none is given as a value."], "on_the_method": {"known_error": "None applies, since it gives no value."}}, "run_times": {"this_property": ["The learned potential PET-OMat, first guess at the structure, which DFT may not use (7 atoms): 10 s on 4 vCPUs (AMD EPYC).", "The learned potential PET-OMat, screening and relaxations of candidate slabs, 4 runs (at most 128 atoms): from 46 s (1 face) to 3.5 min (13 faces) on 16 vCPUs (AMD EPYC), summing to 6.6 min.", "r²SCAN+rVV10 single point, 9 runs: from 10 s (7 atoms, 75 k-points) to 31 s (28 atoms, 4 k-points, cell with vacuum) on 4 vCPUs (AMD EPYC), summing to 3.4 min.", "r²SCAN+rVV10 single point, 12 runs: from 13 s (21 atoms, 15 k-points, cell with vacuum) to 4.8 min (70 atoms, 48 k-points, cell with vacuum) on 16 vCPUs (AMD EPYC), summing to 13 min.", "r²SCAN+rVV10 relaxation in a fixed cell, 7 runs (cell with vacuum): from 16 s (21 atoms, 8 k-points, 5 steps) to 2.3 min (70 atoms, 10 k-points, 8 steps) on 16 vCPUs, summing to 6.7 min.", "r²SCAN+rVV10 single point with band energies, 3 runs (cell with vacuum): from 84 s (42 atoms, 12 k-points, bands at 20 k-points) to 3.8 min (70 atoms, 12 k-points, bands at 18 k-points) on 16 vCPUs (AMD EPYC), summing to 6.7 min.", "r²SCAN+rVV10 single point with band energies, 2 runs (7 atoms, bands at 1 k-point): 8 s (75 k-points) and 10 s (147 k-points) on 4 vCPUs (AMD EPYC).", "HSE06 single point with band energies (7 atoms, 147 k-points, bands at 3 k-points): 30 s on 16 vCPUs (AMD EPYC).", "HSE06 single point, 3 runs (cell with vacuum): from 34 s (28 atoms, 4 k-points) to 2.1 min (42 atoms, 4 k-points) on 16 vCPUs (AMD EPYC), summing to 3.3 min.", "Together these used 10 vCPU-hours.", "These runs were for 5 cuts of its faces together."]}}